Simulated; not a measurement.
{"formula": "BaLa2Mn6Si6", "space_group": "I4/mmm", "property": "electric field gradients and quadrupole couplings", "method": {"name": "r²SCAN", "program": "dft", "known_error": "In our tests on 74 crystals, none a known magnet or with a U, 83 quadrupole couplings lay typically 10% from the measured ones, but small ones can be far off, and in four salts with nearly degenerate d orbitals Fe's Mössbauer splittings were mostly 1.6 to 3 times too large."}, "notes": ["The gradients are for atoms at rest. Vzz is the tensor's principal value of largest size. A coupling is the size of eQVzz/h, for the isotope's tabulated quadrupole moment Q (Stone, IAEA, INDC(NDS)-0833, 2021). A site's number counts its element's sites in the structure's order.", "The gradients are those of the magnetic state, whose order, uneven filling of the orbitals or slight distortion can give a site a gradient or an asymmetry that the structure's symmetry forbids. Where it makes a site's atoms differ, the largest is given. An NQR line leaves out the hyperfine field of that order, which would split it.", "The remaining notes are on the crystal's structure and ground state.", "r²SCAN can give a metal moments that are too large, or that the real one lacks, and can choose the wrong order.", "r²SCAN's large moments on Mn made several metals' volumes over 5% too large in our tests."], "caution": "Some of these results are doubtful; see the notes after them.", "values": {"sites": {"Ba": {"Vzz_1e21_V_per_m2": -3.38, "asymmetry": 0.0, "isotope": "137Ba", "quadrupole_coupling_size_MHz": 19.3, "highest_NQR_line_MHz": 9.64}, "La": {"Vzz_1e21_V_per_m2": -0.29, "asymmetry": 0.0, "isotope": "139La", "quadrupole_coupling_size_MHz": 1.44, "highest_NQR_line_MHz": 0.308}, "Mn1": {"Vzz_1e21_V_per_m2": 0.18, "asymmetry": 0.0, "Vzz_axis": "along c", "isotope": "55Mn", "quadrupole_coupling_size_MHz": 1.41, "highest_NQR_line_MHz": 0.422}, "Mn2": {"Vzz_1e21_V_per_m2": -1.94, "asymmetry": 0.14, "Vzz_axis": "at right angles to c", "isotope": "55Mn", "quadrupole_coupling_size_MHz": 15.5, "highest_NQR_line_MHz": 4.62}, "Si1": {"Vzz_1e21_V_per_m2": 3.17, "asymmetry": 0.0}, "Si2": {"Vzz_1e21_V_per_m2": 2.87, "asymmetry": 0.0}, "Si3": {"Vzz_1e21_V_per_m2": 4.63, "asymmetry": 0.0}}}, "structure": {"cell": {"a": 4.227, "c": 32.747}, "sites": [["Ba", "2a", 0, 0, 0], ["La", "4e", 0, 0, 0.3304], ["Mn", "4d", 0, 0.5, 0.25], ["Mn", "8g", 0, 0.5, 0.091], ["Si", "4e", 0, 0, 0.1329], ["Si", "4e", 0, 0, 0.2082], ["Si", "4e", 0, 0, 0.449]], "relaxed_in": "r²SCAN", "starting_structure": "a calculated one, made by putting other elements into a structure from the Materials Project or the Crystallography Open Database and relaxing it with the learned potential PET-OMat"}, "ground_state": {"method": "r²SCAN", "program": "dft", "energy_above_hull_meV_per_atom": 11, "magnetic_order": "antiferromagnetic"}, "notes_on_the_results": {"notes": ["By Löwdin's projections, Mn1's d orbitals hold 5.60 electrons, and dxy + dx²−y² − (dxz + dyz)/2 − dz² is −0.03, with z along the axis of Vzz; Mn2's d orbitals hold 5.58 electrons, and dxy + dx²−y² − (dxz + dyz)/2 − dz² is −0.03, with z along the axis of Vzz. These counts move charge from anions to cations, so they compare only between sites with like neighbours, and to about 0.03 electron. A positive imbalance makes Vzz more positive, but uneven p orbitals, which aren't counted, often outweigh it.", "At Ba, La, Si1, Si2 and Si3, a coarser mesh of k-points may change the gradient by up to a quarter, or by 0.04 × 10²¹ V/m² where it is small."]}, "run_times": {"this_property": ["r²SCAN single point with electric field gradients, 2 runs (30 atoms, spin-polarised): 30 s (98 k-points) and 40 s (162 k-points) on 16 vCPUs (AMD EPYC).", "r²SCAN single point (30 atoms, 144 k-points, spin-polarised): 51 s on 16 vCPUs (AMD EPYC).", "Together these used 32 vCPU-minutes."]}}